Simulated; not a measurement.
{"series": "Ir(EtCp)(chd)* → Ir(cyclo[CH2CHCHCHCHCH])(EtCp)* + H* (EtCp is ethylcyclopentadienyl, C7H9) (chd is 1,3-cyclohexadiene, C6H8) on Ir(211)", "what_changes": "the layer that covers the face", "about": "These values are gathered from the members' own records, and the series may have further members that aren't given here. A pair of members is compared in the methods that have both. The methods disagree on it if two put it in opposite orders, each by more than any stated margin, and it's otherwise too close to tell if one is within that margin. Signs are counted likewise. A percentage is null where the mean size is within the margin. Agreement between methods doesn't show that they're right.", "quantities": [{"quantity": "the top above the free molecule, in eV", "methods_and_checks": ["Plane-wave PAW DFT. rev-vdW-DF2 made the structures and vibrations, from starts that learned potentials proposed, and r²SCAN+rVV10, optB88-vdW and RPBE are single points on those structures. optB88-vdW is close kin to rev-vdW-DF2, so their agreement shows little. RPBE has no dispersion, so it binds large fragments too weakly, to the slab and to each other. A star marks what is adsorbed. Energies are electronic, with no zero-point energy unless they say so. PET-MAD ran with D3 dispersion. A covered cell keeps its whole layer, and no barrier to getting through that is counted. Against 15 barriers of small molecules on Ru, Rh, Ir and NiAl, derived from measurements (three are those of functionals that match molecular beams, one of them RPBE), the mean absolute error was 0.41 eV (46% of the mean size) in rev-vdW-DF2, 0.50 (55%) in r²SCAN+rVV10, 0.35 (39%) in optB88-vdW and 0.16 (18%) in RPBE. On average rev-vdW-DF2 put the 7 from the gas 0.56 eV (77%) too low, the 5 splittings on the surface 0.29 eV (31%) too low and the 3 recombinations 0.28 eV (22%) too high. In rev-vdW-DF2, 29 differences between them of over 0.2 eV (0.87 on average) were 58% off, and 86% had the right sign. So rev-vdW-DF2 missed our pass mark (0.2 eV and 25%, with differences under 50% off and 85% right in sign). RPBE met it. Trends between faces are barely tested. No measured case had a halogen, a precursor or a large ligand, or was on Mo or a silicide. That check is of clean faces. Among spectators only two values were checked, water's binding among O on Ru and CO's barrier to burning among O on Rh (with 0.44 of a layer, against the measured 0.5), and the mean absolute error was 0.18 eV (20% of the mean size) in rev-vdW-DF2, 0.33 (37%) in r²SCAN+rVV10, 0.18 (21%) in optB88-vdW and 0.27 (30%) in RPBE. These are too few for a pass."], "members": [{"member": "none", "note": "The reactants are still whole on both sides of this saddle, so it only changes how they're bound.", "rev-vdW-DF2": -4.84, "r²SCAN+rVV10": -5.53, "optB88-vdW": -4.73, "RPBE": -1.8}, {"member": "(EtCp)*, 3 in the cell, or 1.6 a nm² (EtCp is ethylcyclopentadienyl, C7H9)", "note": "Its own record lists doubts.", "rev-vdW-DF2": -2.72, "r²SCAN+rVV10": -3.41, "optB88-vdW": -2.48, "RPBE": 1.89}, {"member": "H*, 10 in the cell, or 5.5 a nm²", "note": "Its own record lists doubts.", "rev-vdW-DF2": -3.25, "r²SCAN+rVV10": -4.0, "optB88-vdW": -2.99, "RPBE": 0.16}, {"member": "CO*, 14 in the cell, or 7.7 a nm²", "note": "Its own record lists doubts.", "rev-vdW-DF2": -1.94, "r²SCAN+rVV10": -2.74, "optB88-vdW": -1.76, "RPBE": 3.4}, {"member": "NH*, 14 in the cell, or 7.7 a nm²", "note": "Its own record lists doubts.", "rev-vdW-DF2": -1.19, "r²SCAN+rVV10": -1.94, "optB88-vdW": -1.04, "RPBE": 2.84}], "agreement": {"margin": 0.05, "all methods but RPBE": {"on_each_member's_sign": {"agree": 5, "disagree": 0}, "on_each_pair's_order": {"agree": 10, "disagree": 0}}, "all methods": {"on_each_member's_sign": {"agree": 1, "disagree": 4}, "on_each_pair's_order": {"agree": 9, "disagree": 1}}, "r²SCAN+rVV10 against rev-vdW-DF2": {"on_each_member's_sign": {"agree": 5, "disagree": 0}, "on_each_pair's_order": {"agree": 10, "disagree": 0}, "mean_difference": -0.736, "mean_absolute_difference_as_percent_of_the_mean_size": 26.4, "mean_absolute_difference_in_changes_between_members_as_percent_of_their_mean_size": 3.3}, "optB88-vdW against rev-vdW-DF2": {"on_each_member's_sign": {"agree": 5, "disagree": 0}, "on_each_pair's_order": {"agree": 10, "disagree": 0}, "mean_difference": 0.188, "mean_absolute_difference_as_percent_of_the_mean_size": 6.7, "mean_absolute_difference_in_changes_between_members_as_percent_of_their_mean_size": 4.5}, "RPBE against rev-vdW-DF2": {"on_each_member's_sign": {"agree": 1, "disagree": 4}, "on_each_pair's_order": {"agree": 9, "disagree": 1}, "mean_difference": 4.09, "mean_absolute_difference_as_percent_of_the_mean_size": 146.6, "mean_absolute_difference_in_changes_between_members_as_percent_of_their_mean_size": 67.4}}}]}